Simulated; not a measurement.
{"formula": "Rb4GeSiS6", "space_group": "Cm", "property": "band gap", "method": {"name": "HSE06, without phonons or spin–orbit coupling, but for the values that name the coupling", "program": "dft", "known_error": "In our tests on 150 semiconductors to which it gave 1 to 4 eV, HSE06 missed the measured gap by 0.3 eV on average, and was up to about 1 eV too narrow in ionic ones."}, "notes": ["Coordinates of k are in the reciprocal axes of the conventional cell."], "structure": {"cell": {"a": 13.233, "b": 6.842, "c": 9.531, "beta": 124.89}, "sites": [["Rb", "2a", 0, 0, 0], ["Rb", "2a", 0.163, 0, 0.724], ["Rb", "2a", 0.3842, 0, 0.5462], ["Rb", "2a", 0.7752, 0, 0.1757], ["Ge", "2a", 0.6974, 0, 0.5452], ["Si", "2a", 0.4621, 0, 0.18], ["S", "2a", 0.2893, 0, 0.1367], ["S", "2a", 0.4677, 0, 0.9668], ["S", "2a", 0.6912, 0, 0.766], ["S", "2a", 0.8755, 0, 0.5858], ["S", "4b", 0.0746, 0.2593, 0.3556]], "relaxed_in": "r²SCAN+rVV10", "starting_structure": "a calculated one from the Open Quantum Materials Database"}, "values": {"band_gap_eV": 3.53, "gap_type": "indirect", "valence_top_at": "Γ", "conduction_bottom_at": "zone-boundary point k = (1, 0, −0.5)", "least_direct_gap_eV": 3.62, "least_direct_gap_at": "zone-boundary point k = (1, 0, −0.5)", "band_gap_with_spin_orbit_eV": 3.53}, "ground_state": {"method": "r²SCAN+rVV10", "program": "dft", "energy_above_hull_meV_per_atom": 1, "band_gap_eV": 2.78, "magnetic_order": "none"}, "notes_on_the_results": {"notes": ["Spin–orbit coupling doesn't change the gap in r²SCAN on this structure, and so is taken not to change HSE06's.", "The remaining notes are on the crystal's structure and ground state.", "The crystal's relaxation began in space group P1 with 12 atoms in the primitive cell, and ended within 0.03 Å of the higher symmetry of space group Cm."]}, "run_times": {"this_property": ["HSE06 single point with band energies (12 atoms, 36 k-points, bands at 7 k-points): 28 s on 16 vCPUs (AMD EPYC).", "r²SCAN single point (12 atoms, 36 k-points): 15 s on 4 vCPUs (Intel Xeon).", "r²SCAN single point (12 atoms, 120 k-points): 13 s on 16 vCPUs (AMD EPYC).", "r²SCAN single point with band energies (12 atoms, 36 k-points, bands at 125 k-points): 26 s on 16 vCPUs (AMD EPYC).", "r²SCAN single point with band energies (12 atoms, 36 k-points, bands at 14 k-points): 24 s on 4 vCPUs (Intel Xeon).", "r²SCAN+SOC single point with band energies (12 atoms, 36 k-points, with a search for the band edges over many further k-points): 45 s on 16 vCPUs (AMD EPYC).", "Together these used 32 vCPU-minutes.", "Of these, the runs added for a study of the band edges with spin–orbit coupling (methods run: r²SCAN, r²SCAN+SOC) used 25 vCPU-minutes.", "A calculation may also rest on runs that weren't added for it."]}}